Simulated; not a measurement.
{"formula": "GdInO3", "space_group": "P6_3cm", "property": "electric field gradients and quadrupole couplings", "method": {"name": "r²SCAN", "program": "dft", "known_error": "In our tests on 74 crystals, none a known magnet or with a U, 83 quadrupole couplings lay typically 10% from the measured ones, but small ones can be far off, and in four salts with nearly degenerate d orbitals Fe's Mössbauer splittings were mostly 1.6 to 3 times too large."}, "notes": ["The gradients are for atoms at rest. Vzz is the tensor's principal value of largest size. A coupling is the size of eQVzz/h, for the isotope's tabulated quadrupole moment Q (Stone, IAEA, INDC(NDS)-0833, 2021). A site's number counts its element's sites in the structure's order.", "Spin–orbit coupling is left out, which can move the gradients at and beside Gd and In. In our tests it moved some heavy elements' by next to nothing, and Bi's in Bi₂Se₃ by over half.", "The gradient at Gd1 and Gd2 is less sure than the known error says: in our tests on three metals, Gd's was 0.4 to 1.6 times the measured one.", "The gradients are those of the magnetic state, whose order, uneven filling of the orbitals or slight distortion can give a site a gradient or an asymmetry that the structure's symmetry forbids. Where it makes a site's atoms differ, the largest is given. An NQR line leaves out the hyperfine field of that order, which would split it.", "The remaining notes are on the crystal's structure and ground state.", "The gap of an oxide of Zn, Cd, In or tetravalent Sn in r²SCAN is often half the real one.", "r²SCAN can choose the wrong magnetic order, or give one to a crystal that really has none."], "caution": "The crystal's structure or ground state is in some doubt; see the notes after the results.", "values": {"sites": {"Gd1": {"Vzz_1e21_V_per_m2": 6.11, "asymmetry": 0.0, "isotope": "155Gd", "quadrupole_coupling_size_MHz": 187, "highest_NQR_line_MHz": 93.7}, "Gd2": {"Vzz_1e21_V_per_m2": 15.9, "asymmetry": 0.0, "isotope": "155Gd", "quadrupole_coupling_size_MHz": 487, "highest_NQR_line_MHz": 244}, "In": {"Vzz_1e21_V_per_m2": -13.6, "asymmetry": 0.04, "Vzz_axis": "along c (towards a neighbouring O)", "isotope": "115In", "quadrupole_coupling_size_MHz": 254, "highest_NQR_line_MHz": 42.3}, "O1": {"Vzz_1e21_V_per_m2": -6.39, "asymmetry": 0.0, "isotope": "17O", "quadrupole_coupling_size_MHz": 3.95, "highest_NQR_line_MHz": 1.19}, "O2": {"Vzz_1e21_V_per_m2": -6.22, "asymmetry": 0.0, "isotope": "17O", "quadrupole_coupling_size_MHz": 3.85, "highest_NQR_line_MHz": 1.16}, "O3": {"Vzz_1e21_V_per_m2": 4.22, "asymmetry": 0.16, "isotope": "17O", "quadrupole_coupling_size_MHz": 2.61, "highest_NQR_line_MHz": 0.779}, "O4": {"Vzz_1e21_V_per_m2": 4.82, "asymmetry": 0.12, "isotope": "17O", "quadrupole_coupling_size_MHz": 2.98, "highest_NQR_line_MHz": 0.892}}}, "structure": {"cell": {"a": 6.358, "c": 12.344}, "sites": [["Gd", "2a", 0, 0, 0], ["Gd", "4b", "1/3", "2/3", 0.0364], ["In", "6c", 0.3336, 0, 0.2709], ["O", "2a", 0, 0, 0.3], ["O", "4b", "1/3", "2/3", 0.2453], ["O", "6c", 0.3065, 0, 0.1011], ["O", "6c", 0.3609, 0, 0.4392]], "relaxed_in": "r²SCAN", "starting_structure": "a measured one from the Crystallography Open Database"}, "ground_state": {"method": "r²SCAN", "program": "dft", "energy_above_hull_meV_per_atom": 0, "magnetic_order": "ferrimagnetic", "kind_of_order_is_decided_in_this_method": false}, "notes_on_the_results": {"notes": ["By Löwdin's projections, In's p orbital along the axis of Vzz holds 0.43 electrons, and the two across it 0.38 each on average. These counts move charge from anions to cations, so they compare only between sites with like neighbours, and to about 0.03 electron. So small an imbalance says little about the gradient.", "The remaining notes are on the crystal's structure and ground state.", "Learned potentials relaxed some other structures of this formula and put them higher, and DFT didn't calculate them, so one may still be lower.", "The magnetic order is undecided, since the lowest states are too close to rank with confidence.", "The gap depends on the order: in r²SCAN and on the same k-points, another state, with opposed spins and no net moment, has a gap that is 0.11 eV wider."]}, "run_times": {"this_property": ["r²SCAN single point with electric field gradients (30 atoms, 108 k-points, spin-polarised): 97 s on 16 vCPUs (Intel Xeon).", "r²SCAN single point (30 atoms, 108 k-points, spin-polarised): 53 s on 16 vCPUs (AMD EPYC).", "Together these used 40 vCPU-minutes."]}}